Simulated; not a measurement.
{"formula": "Mn2Ir", "space_group": "Pnma", "property": "orbital make-up of the electronic states", "method": {"name": "r²SCAN, with Löwdin's projections of the states", "program": "our DFT code", "known_error": "In our tests on 61 crystals, our DFT code and VASP agreed within 0.05 eV on a centre and 1 point on a share nine times in ten, but another choice of orbitals often changes a share by 10 to 60% of itself, and typically moves a centre by 0.1 eV, or by 0.3 for an early metal's d and 0.7 for a metal's p."}, "notes": ["Our DFT code projects the states on free atoms' orbitals, made orthogonal by Löwdin's method, and our own script averages over energy, so counts and shares are approximate.", "A shell's centre is the mean energy of the middle 80% of its filled states, over all its element's atoms, and its marks are the means around their 10% and 90% points. Its count includes its share of the bonds, so a formally empty shell has one too.", "Energies are from the Fermi level, and states are counted down to −12 eV. A shell may have gaps between its marks, so its centre is a mean and needn't be a level. Weight in a distant band can pull a mark far out, and the centre too.", "Densities of states are of both spins, and are converged to about 5%, except beside narrow peaks and in dips. Those at the Fermi level are averaged over about 0.1 eV, so beside a steep edge they take in its tail.", "The rest of the states lies in shells that aren't named, such as most elements' outer s, or in no orbital, as between the atoms. Most metals' empty p shells aren't projected on, so their neighbours' counts and shares take in part of that weight.", "These states are calculated without spin–orbit coupling, which would split Ir 5d.", "The remaining notes are on the crystal's structure and ground state.", "r²SCAN can give a metal moments that are too large, or that the real one lacks, and can choose the wrong order.", "r²SCAN's large moments on Mn made several metals' volumes over 5% too large in our tests."], "caution": "The crystal's structure or ground state is in some doubt; see the notes after the results.", "structure": {"cell": {"a": 5.397, "b": 3.81, "c": 8.087}, "sites": [["Mn", "4c", 0.1163, 0.25, 0.2404], ["Mn", "4c", 0.1332, 0.25, 0.5831], ["Ir", "4c", 0.1322, 0.25, 0.9134]], "relaxed_in": "r²SCAN", "starting_structure": "a calculated one from the Alexandria database"}, "values": {"filled_shells": {"Mn 3d": {"electrons_per_atom": 5.6, "centre_eV": -3.09, "lower_mark_eV": -5.0, "upper_mark_eV": -1.1}, "Ir 5d": {"electrons_per_atom": 8.2, "centre_eV": -3.08, "lower_mark_eV": -5.3, "upper_mark_eV": -0.9}}, "states_at_the_fermi_level_per_eV_per_atom": 0.45, "mean_states_per_eV_per_atom_in_ranges_from_the_fermi_level": {"−1.5 to 0 eV": 0.86, "−0.3 to 0 eV": 0.58, "0 to 0.3 eV": 0.36, "0 to 1.5 eV": 0.65}, "shares_at_the_fermi_level_percent": {"Mn 3d": 46, "Ir 5d": 36, "the rest": 18}, "states_at_the_fermi_level_per_eV_per_atom_of_its_element": {"Mn 3d": 0.31, "Ir 5d": 0.49}}, "ground_state": {"method": "r²SCAN", "program": "our DFT code", "energy_above_hull_meV_per_atom": 14, "magnetic_order": "antiferromagnetic"}, "notes_on_the_results": {"notes": ["Within 1.5 eV of the Fermi level the density of states, per eV and atom and averaged over about 0.1 eV, is highest (1.27) at the lower end of that range. Within 1.5 eV of the Fermi level it is lowest (0.33) at +0.30 eV.", "The remaining notes are on the crystal's structure and ground state.", "The crystal lies 14 meV per atom above another structure of this formula, one from our own calculations in space group Cmmm."]}, "run_times": {"this_property": ["Our DFT code, r²SCAN single point with density of states (12 atoms, 315 k-points, 1,632-point k-mesh for the density of states, spin-polarised): 2.9 min on 16 vCPUs (AMD EPYC)."]}}